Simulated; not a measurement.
{"formula": "Ti2MoZn", "space_group": "P4/mmm", "property": "Bader charges", "method": {"name": "r²SCAN, with Bader's analysis of the density", "program": "our DFT code", "known_error": "In our tests on over 100 crystals, our DFT code's and VASP's mean charges of an element differed by 0.01 e in the median, and by about 0.3 e at most, in perchlorates, where our DFT code's match a calculation with all the electrons."}, "notes": ["A Bader charge is not an oxidation state: in a salt it's usually smaller, and in an alloy it also counts how the atoms share the space.", "Our own script averages the atoms' charges, and gives any maximum of the density on a bond between two like atoms of a non-metal or metalloid to those atoms.", "Electrons between the atoms, as in an electride, count as an atom's unless the density has a maximum there."], "values": {"mean_charges_e": {"Ti": 1.12, "Mo": -1.19, "Zn": -1.05}, "mean_basin_volumes_Å3": {"Ti": 11.0, "Mo": 21.8, "Zn": 17.8}}, "structure": {"cell": {"a": 4.299, "c": 3.329}, "sites": [["Ti", "2e", 0, 0.5, 0.5], ["Mo", "1a", 0, 0, 0], ["Zn", "1c", 0.5, 0.5, 0]], "relaxed_in": "r²SCAN", "starting_structure": "a calculated one from the Open Quantum Materials Database"}, "ground_state": {"method": "r²SCAN", "program": "our DFT code", "energy_above_hull_meV_per_atom": 31, "magnetic_order": "none"}, "notes_on_the_results": {"notes": ["The remaining notes are on the crystal's structure and ground state.", "The crystal lies 31 meV per atom above another structure of this formula, one from OQMD in space group P4/mmm too but with its atoms arranged differently."]}, "run_times": {"this_property": ["Our DFT code, r²SCAN single point with Bader charges (4 atoms, 3,380 k-points): 22 s on 4 vCPUs (Intel Xeon)."]}}